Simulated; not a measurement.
{"formula": "SrCuAs", "space_group": "I4_1md", "property": "Bader charges", "method": {"name": "r²SCAN, with Bader's analysis of the density", "program": "our DFT code", "known_error": "In our tests on over 100 crystals, our DFT code's and VASP's mean charges of an element differed by 0.01 e in the median, and by about 0.3 e at most, in perchlorates, where our DFT code's match a calculation with all the electrons."}, "notes": ["A Bader charge is not an oxidation state: in a salt it's usually smaller, and in an alloy it also counts how the atoms share the space.", "Our own script averages the atoms' charges, and gives any maximum of the density on a bond between two like atoms of a non-metal or metalloid to those atoms."], "caution": "The crystal's structure or ground state is in some doubt; see the notes after the results.", "values": {"mean_charges_e": {"Sr": 1.41, "Cu": -0.14, "As": -1.28}, "mean_basin_volumes_Å3": {"Sr": 18.9, "Cu": 18.7, "As": 29.4}}, "structure": {"cell": {"a": 4.278, "c": 14.64}, "sites": [["Sr", "4a", 0, 0, 0], ["Cu", "4a", 0, 0, 0.4156], ["As", "4a", 0, 0, 0.5833]], "relaxed_in": "r²SCAN", "starting_structure": "a calculated one from the Alexandria database"}, "ground_state": {"method": "r²SCAN", "program": "our DFT code", "energy_above_hull_meV_per_atom": 53, "magnetic_order": "none"}, "notes_on_the_results": {"notes": ["The remaining notes are on the crystal's structure and ground state.", "The crystal lies 53 meV per atom above another structure of this formula, one from the Materials Project in space group P6_3/mmc.", "In r²SCAN, a gap as narrow as this crystal's is often half the real one, or less."]}, "run_times": {"this_property": ["Our DFT code, r²SCAN single point with Bader charges (6 atoms, 288 k-points): 20 s on 4 vCPUs (Intel Xeon)."]}}